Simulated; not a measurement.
{"material": "amorphous LaNbO₄ on 4H-SiC", "family": "amorphous insulators on GaN and silicon carbide", "design": {"channel": "4H-SiC", "host": "La", "guest": "Nb", "share": 0.5, "nitrogen": 0}, "what": "one periodic stack of amorphous LaNbO₄ and 4H-SiC(0001), with two interfaces", "formula": "La15Nb15C120H24O72Si120", "method": "Quenched from the melt with the learned potential PET-MAD, and partly relaxed in r²SCAN with the channel's inner planes held. The barriers use this stack's line-up, HSE06 edges for the channel, and dielectric-dependent PBE0 edges for the vibrating glass. The channel is two mirrored halves, whose backs are capped with hydrogen and face each other across a gap.", "check_against_measurements": {"summary": "Barriers for holes were compared with 18 photoemission values from three groups, mostly of simple oxides on GaN. A change of insulator within one group's values was 0.63 eV off, against 1.03 eV for predicting no change, but among the metal oxides alone it was hardly better than predicting no change. Barriers for electrons failed the same check (1.6 eV off, no better than no change), and oxynitrides, the interface's own dipole and the other properties are unchecked.", "properties": {"barrier for holes": {"bar": "missed, with an error in a change of 0.63 eV, where 0.5 was allowed and predicting no change gives 1.03", "least_change_taken_as_resolved": "0.65 eV"}}, "failed": {"barrier for electrons": "an error in a change of 1.63 eV, against a bar of 0.50 and 1.60 for predicting no change"}}, "known_limit": "Against 12 measured cases on GaN and SiC, ten of this method's conduction edges were within about 0.8 eV, as often high as low. MgO's was about 3 eV too low, and that of an oxide of Al and Ti 1.5 eV too high. So a change in the barrier for electrons between insulators was no better than predicting none.", "caveats": ["By our own rule, a cell is partly crystallised if its cations' strongest Bragg peak is over half a perfect crystal's. Glassy ones have 0.15 to 0.4 of it, and some lie between.", "The hybrid's gaps of these glasses can miss those of real films by about 2 eV either way. Silica's is 9.9 eV against a measured 8.9 (Afanas'ev and Stesmans, 2000), and MgO's barriers on GaN are 2.3 eV for holes and 0.1 for electrons, against a measured 1.2 and 2.8 (Supardan and colleagues, 2019)."], "quench_ps": 13.8, "partly_crystallised": false, "strongest_bragg_peak_of_the_cations": 0.295, "barriers_ev": {"electrons": -0.059, "holes": 2.281}, "r2scan_gap_at_one_k_point_ev": 1.89, "largest_force_left_ev_angstrom": 0.103, "structure_from_learned_potential": {"lattice_angstrom": [[9.228, 5.328, 0.0], [-9.228, 5.328, 0.0], [0.0, 0.0, 45.611]], "sites_fractional": [["Si", 0.0014, 0.5027, 0.6002], ["Si", 0.1664, 0.8325, 0.6012], ["Si", 0.0012, 0.0017, 0.5994], ["Si", 0.1672, 0.3352, 0.6016], ["Si", 0.3349, 0.6732, 0.6013], ["Si", 0.3361, 0.1744, 0.6021], ["Si", 0.4985, 0.5028, 0.6012], ["Si", 0.6681, 0.8347, 0.6012], ["Si", 0.5024, 0.0024, 0.6011], ["Si", 0.668, 0.3374, 0.601], ["Si", 0.8338, 0.6657, 0.6005], ["Si", 0.8358, 0.1658, 0.6009], ["C", 0.1681, 0.6691, 0.5865], ["C", 0.3338, 0.0034, 0.5888], ["C", 0.1688, 0.1696, 0.5871], ["C", 0.3326, 0.5034, 0.5879], ["C", 0.5024, 0.8366, 0.5871], ["C", 0.501, 0.3371, 0.5873], ["C", 0.6672, 0.6669, 0.5877], ["C", 0.8339, 0.0003, 0.5865], ["C", 0.6689, 0.1687, 0.5879], ["C", 0.8343, 0.5014, 0.5865], ["C", 0.0007, 0.8335, 0.5874], ["C", 0.0009, 0.3343, 0.5876], ["Si", 0.167, 0.6671, 0.5455], ["Si", 0.3332, 0.0007, 0.5463], ["Si", 0.1674, 0.1675, 0.5457], ["Si", 0.3329, 0.5006, 0.5461], ["Si", 0.5004, 0.834, 0.5458], ["Si", 0.5, 0.334, 0.5458], ["Si", 0.6666, 0.6663, 0.5459], ["Si", 0.833, 0.0, 0.5454], ["Si", 0.6671, 0.1668, 0.546], ["Si", 0.8333, 0.5002, 0.5455], ["Si", 0.0001, 0.833, 0.5457], ["Si", 0.0002, 0.3334, 0.5459], ["C", 0.1667, 0.5, 0.5319], ["C", 0.3333, 0.8333, 0.5319], ["C", 0.1667, 1.0, 0.5319], ["C", 0.3333, 0.3333, 0.5319], ["C", 0.5, 0.6667, 0.5319], ["C", 0.5, 0.1667, 0.5319], ["C", 0.6667, 0.5, 0.5319], ["C", 0.8333, 0.8333, 0.5319], ["C", 0.6667, 1.0, 0.5319], ["C", 0.8333, 0.3333, 0.5319], ["C", 0.0, 0.6667, 0.5319], ["C", 0.0, 0.1667, 0.5319], ["Si", 0.1667, 0.5, 0.4904], ["Si", 0.3333, 0.8333, 0.4904], ["Si", 0.1667, 1.0, 0.4904], ["Si", 0.3333, 0.3333, 0.4904], ["Si", 0.5, 0.6667, 0.4904], ["Si", 0.5, 0.1667, 0.4904], ["Si", 0.6667, 0.5, 0.4904], ["Si", 0.8333, 0.8333, 0.4904], ["Si", 0.6667, 1.0, 0.4904], ["Si", 0.8333, 0.3333, 0.4904], ["Si", 0.0, 0.6667, 0.4904], ["Si", 0.0, 0.1667, 0.4904], ["C", 0.1667, 0.6667, 0.4766], ["C", 0.3333, 0.0, 0.4766], ["C", 0.1667, 0.1667, 0.4766], ["C", 0.3333, 0.5, 0.4766], ["C", 0.5, 0.8333, 0.4766], ["C", 0.5, 0.3333, 0.4766], ["C", 0.6667, 0.6667, 0.4766], ["C", 0.8333, 0.0, 0.4766], ["C", 0.6667, 0.1667, 0.4766], ["C", 0.8333, 0.5, 0.4766], ["C", 0.0, 0.8333, 0.4766], ["C", 0.0, 0.3333, 0.4766], ["Si", 0.1667, 0.6667, 0.4352], ["Si", 0.3333, 0.0, 0.4352], ["Si", 0.1667, 0.1667, 0.4352], ["Si", 0.3333, 0.5, 0.4352], ["Si", 0.5, 0.8333, 0.4352], ["Si", 0.5, 0.3333, 0.4352], ["Si", 0.6667, 0.6667, 0.4352], ["Si", 0.8333, 0.0, 0.4352], ["Si", 0.6667, 0.1667, 0.4352], ["Si", 0.8333, 0.5, 0.4352], ["Si", 0.0, 0.8333, 0.4352], ["Si", 0.0, 0.3333, 0.4352], ["C", 1.0, 0.5, 0.4215], ["C", 0.1667, 0.8333, 0.4215], ["C", 0.0, 0.0, 0.4215], ["C", 0.1667, 0.3333, 0.4215], ["C", 0.3333, 0.6667, 0.4215], ["C", 0.3333, 0.1667, 0.4215], ["C", 0.5, 0.5, 0.4215], ["C", 0.6667, 0.8333, 0.4215], ["C", 0.5, 1.0, 0.4215], ["C", 0.6667, 0.3333, 0.4215], ["C", 0.8333, 0.6667, 0.4215], ["C", 0.8333, 0.1667, 0.4215], ["Si", 1.0, 0.5, 0.38], ["Si", 0.1667, 0.8333, 0.38], ["Si", 0.0, 0.0, 0.38], ["Si", 0.1667, 0.3333, 0.38], ["Si", 0.3333, 0.6667, 0.38], ["Si", 0.3333, 0.1667, 0.38], ["Si", 0.5, 0.5, 0.38], ["Si", 0.6667, 0.8333, 0.38], ["Si", 0.5, 1.0, 0.38], ["Si", 0.6667, 0.3333, 0.38], ["Si", 0.8333, 0.6667, 0.38], ["Si", 0.8333, 0.1667, 0.38], ["C", 0.1667, 0.6667, 0.3662], ["C", 0.3333, 0.0, 0.3662], ["C", 0.1667, 0.1667, 0.3662], ["C", 0.3333, 0.5, 0.3662], ["C", 0.5, 0.8333, 0.3662], ["C", 0.5, 0.3333, 0.3662], ["C", 0.6667, 0.6667, 0.3662], ["C", 0.8333, 0.0, 0.3662], ["C", 0.6667, 0.1667, 0.3662], ["C", 0.8333, 0.5, 0.3662], ["C", 0.0, 0.8333, 0.3662], ["C", 0.0, 0.3333, 0.3662], ["H", 0.1667, 0.6667, 0.3427], ["H", 0.3333, 0.0, 0.3427], ["H", 0.1667, 0.1667, 0.3427], ["H", 0.3333, 0.5, 0.3427], ["H", 0.5, 0.8333, 0.3427], ["H", 0.5, 0.3333, 0.3427], ["H", 0.6667, 0.6667, 0.3427], ["H", 0.8333, 0.0, 0.3427], ["H", 0.6667, 0.1667, 0.3427], ["H", 0.8333, 0.5, 0.3427], ["H", 0.0, 0.8333, 0.3427], ["H", 0.0, 0.3333, 0.3427], ["Si", 0.999, 0.5009, 0.0004], ["Si", 0.1585, 0.829, 0.0015], ["Si", 0.0042, 0.0074, 0.9989], ["Si", 0.1702, 0.3433, 0.9989], ["Si", 0.3349, 0.6836, 0.9972], ["Si", 0.3397, 0.1597, 0.0008], ["Si", 0.4992, 0.5013, 1.0], ["Si", 0.6709, 0.8346, 0.9998], ["Si", 0.5077, 0.0048, 0.0015], ["Si", 0.6697, 0.3384, 0.9986], ["Si", 0.8289, 0.6644, 0.0002], ["Si", 0.837, 0.1736, 0.9986], ["C", 0.1645, 0.6667, 0.0138], ["C", 0.3331, 0.9929, 0.0147], ["C", 0.1738, 0.1725, 0.0123], ["C", 0.3359, 0.511, 0.0118], ["C", 0.505, 0.8375, 0.0137], ["C", 0.5014, 0.3337, 0.0131], ["C", 0.6654, 0.666, 0.0141], ["C", 0.8368, 0.006, 0.0127], ["C", 0.6711, 0.1734, 0.0133], ["C", 0.8335, 0.5016, 0.014], ["C", 0.9955, 0.8354, 0.0133], ["C", 0.0015, 0.3358, 0.0136], ["Si", 0.1666, 0.6664, 0.0552], ["Si", 0.3331, 0.9984, 0.0558], ["Si", 0.1679, 0.1679, 0.0545], ["Si", 0.3338, 0.5027, 0.0543], ["Si", 0.5006, 0.8335, 0.0551], ["Si", 0.5005, 0.3335, 0.055], ["Si", 0.6663, 0.6664, 0.0553], ["Si", 0.8341, 0.0015, 0.0546], ["Si", 0.6679, 0.1682, 0.0551], ["Si", 0.8331, 0.5, 0.0553], ["Si", 0.9988, 0.8337, 0.0551], ["Si", 0.0001, 0.3333, 0.055], ["C", 0.1667, 0.5, 0.0689], ["C", 0.3333, 0.8333, 0.0689], ["C", 0.1667, 1.0, 0.0689], ["C", 0.3333, 0.3333, 0.0689], ["C", 0.5, 0.6667, 0.0689], ["C", 0.5, 0.1667, 0.0689], ["C", 0.6667, 0.5, 0.0689], ["C", 0.8333, 0.8333, 0.0689], ["C", 0.6667, 1.0, 0.0689], ["C", 0.8333, 0.3333, 0.0689], ["C", 0.0, 0.6667, 0.0689], ["C", 0.0, 0.1667, 0.0689], ["Si", 0.1667, 0.5, 0.1104], ["Si", 0.3333, 0.8333, 0.1104], ["Si", 0.1667, 1.0, 0.1104], ["Si", 0.3333, 0.3333, 0.1104], ["Si", 0.5, 0.6667, 0.1104], ["Si", 0.5, 0.1667, 0.1104], ["Si", 0.6667, 0.5, 0.1104], ["Si", 0.8333, 0.8333, 0.1104], ["Si", 0.6667, 1.0, 0.1104], ["Si", 0.8333, 0.3333, 0.1104], ["Si", 0.0, 0.6667, 0.1104], ["Si", 0.0, 0.1667, 0.1104], ["C", 0.1667, 0.6667, 0.1242], ["C", 0.3333, 0.0, 0.1242], ["C", 0.1667, 0.1667, 0.1242], ["C", 0.3333, 0.5, 0.1242], ["C", 0.5, 0.8333, 0.1242], ["C", 0.5, 0.3333, 0.1242], ["C", 0.6667, 0.6667, 0.1242], ["C", 0.8333, 0.0, 0.1242], ["C", 0.6667, 0.1667, 0.1242], ["C", 0.8333, 0.5, 0.1242], ["C", 0.0, 0.8333, 0.1242], ["C", 0.0, 0.3333, 0.1242], ["Si", 0.1667, 0.6667, 0.1656], ["Si", 0.3333, 0.0, 0.1656], ["Si", 0.1667, 0.1667, 0.1656], ["Si", 0.3333, 0.5, 0.1656], ["Si", 0.5, 0.8333, 0.1656], ["Si", 0.5, 0.3333, 0.1656], ["Si", 0.6667, 0.6667, 0.1656], ["Si", 0.8333, 0.0, 0.1656], ["Si", 0.6667, 0.1667, 0.1656], ["Si", 0.8333, 0.5, 0.1656], ["Si", 0.0, 0.8333, 0.1656], ["Si", 0.0, 0.3333, 0.1656], ["C", 1.0, 0.5, 0.1793], ["C", 0.1667, 0.8333, 0.1793], ["C", 0.0, 0.0, 0.1793], ["C", 0.1667, 0.3333, 0.1793], ["C", 0.3333, 0.6667, 0.1793], ["C", 0.3333, 0.1667, 0.1793], ["C", 0.5, 0.5, 0.1793], ["C", 0.6667, 0.8333, 0.1793], ["C", 0.5, 1.0, 0.1793], ["C", 0.6667, 0.3333, 0.1793], ["C", 0.8333, 0.6667, 0.1793], ["C", 0.8333, 0.1667, 0.1793], ["Si", 1.0, 0.5, 0.2208], ["Si", 0.1667, 0.8333, 0.2208], ["Si", 0.0, 0.0, 0.2208], ["Si", 0.1667, 0.3333, 0.2208], ["Si", 0.3333, 0.6667, 0.2208], ["Si", 0.3333, 0.1667, 0.2208], ["Si", 0.5, 0.5, 0.2208], ["Si", 0.6667, 0.8333, 0.2208], ["Si", 0.5, 1.0, 0.2208], ["Si", 0.6667, 0.3333, 0.2208], ["Si", 0.8333, 0.6667, 0.2208], ["Si", 0.8333, 0.1667, 0.2208], ["C", 0.1667, 0.6667, 0.2346], ["C", 0.3333, 0.0, 0.2346], ["C", 0.1667, 0.1667, 0.2346], ["C", 0.3333, 0.5, 0.2346], ["C", 0.5, 0.8333, 0.2346], ["C", 0.5, 0.3333, 0.2346], ["C", 0.6667, 0.6667, 0.2346], ["C", 0.8333, 0.0, 0.2346], ["C", 0.6667, 0.1667, 0.2346], ["C", 0.8333, 0.5, 0.2346], ["C", 0.0, 0.8333, 0.2346], ["C", 0.0, 0.3333, 0.2346], ["H", 0.1667, 0.6667, 0.2581], ["H", 0.3333, 0.0, 0.2581], ["H", 0.1667, 0.1667, 0.2581], ["H", 0.3333, 0.5, 0.2581], ["H", 0.5, 0.8333, 0.2581], ["H", 0.5, 0.3333, 0.2581], ["H", 0.6667, 0.6667, 0.2581], ["H", 0.8333, 0.0, 0.2581], ["H", 0.6667, 0.1667, 0.2581], ["H", 0.8333, 0.5, 0.2581], ["H", 0.0, 0.8333, 0.2581], ["H", 0.0, 0.3333, 0.2581], ["Nb", 0.9824, 0.1245, 0.665], ["O", 0.3679, 0.69, 0.7554], ["O", 0.6688, 0.3422, 0.6363], ["O", 0.1618, 0.8185, 0.6377], ["O", 0.6804, 0.8315, 0.9646], ["O", 0.4225, 0.0431, 0.8645], ["O", 0.4844, 0.5017, 0.6376], ["Nb", 0.4875, 0.4689, 0.8226], ["O", 0.4936, 0.3655, 0.9105], ["O", 0.8442, 0.1579, 0.6371], ["O", 0.2625, 0.6847, 0.8738], ["O", 0.6947, 0.6605, 0.9113], ["Nb", 0.5169, 0.833, 0.7339], ["O", 0.1077, 0.1786, 0.7832], ["La", 0.1949, 0.0475, 0.8656], ["O", 0.6546, 0.2406, 0.7232], ["La", 0.8424, 0.3224, 0.7654], ["O", 0.9594, 0.7801, 0.6889], ["O", 0.3782, 0.8336, 0.8221], ["O", 0.4195, 0.8915, 0.9123], ["La", 0.002, 0.586, 0.8659], ["O", 0.8121, 0.6485, 0.9642], ["O", 0.9901, 0.0321, 0.8387], ["Nb", 0.873, 0.357, 0.9337], ["O", 0.7427, 0.196, 0.9076], ["O", 0.8661, 0.9752, 0.8994], ["Nb", 0.1132, 0.352, 0.8067], ["O", 0.2253, 0.9828, 0.9176], ["O", 0.6711, 0.8298, 0.6366], ["Nb", 0.4235, 0.8684, 0.8611], ["O", 0.517, 0.0156, 0.9648], ["Nb", 0.9887, 0.6572, 0.6641], ["O", 0.9147, 0.2309, 0.807], ["Nb", 0.4981, 0.1431, 0.749], ["O", 0.1386, 0.3995, 0.8468], ["O", 0.3744, 0.2171, 0.7415], ["Nb", 0.0447, 0.9925, 0.7979], ["O", 0.1725, 0.681, 0.6848], ["La", 0.2327, 0.2148, 0.9381], ["O", 0.4841, 0.5945, 0.8506], ["Nb", 0.0984, 0.4728, 0.6967], ["O", 0.1762, 0.2425, 0.8893], ["O", 0.9895, 0.6658, 0.8179], ["O", 0.6004, 0.7158, 0.7261], ["La", 0.4246, 0.474, 0.7443], ["O", 0.9032, 0.4913, 0.688], ["O", 0.3232, 0.9845, 0.6847], ["O", 0.3508, 0.1272, 0.9656], ["O", 0.3336, 0.7338, 0.9629], ["O", 0.9838, 0.4892, 0.9645], ["La", 0.1563, 0.9854, 0.7171], ["O", 0.7039, 0.5399, 0.8362], ["O", 0.6136, 0.9087, 0.8677], ["Nb", 0.3548, 0.8537, 0.6644], ["O", 0.1712, 0.3537, 0.9634], ["O", 0.3496, 0.9409, 0.7458], ["O", 0.3311, 0.4334, 0.7965], ["O", 0.6809, 0.3529, 0.9621], ["La", 0.6678, 0.9606, 0.9276], ["La", 0.9222, 0.1923, 0.8696], ["La", 0.9521, 0.83, 0.9295], ["O", 0.346, 0.2064, 0.638], ["O", 0.025, 0.4073, 0.9067], ["O", 0.9993, 0.5142, 0.6356], ["O", 0.419, 0.2977, 0.8422], ["O", 0.8354, 0.1895, 0.962], ["O", 0.497, 0.0004, 0.6377], ["La", 0.2973, 0.4923, 0.8877], ["O", 0.0589, 0.8925, 0.7639], ["La", 0.2078, 0.7659, 0.7846], ["La", 0.774, 0.8004, 0.8609], ["O", 0.1961, 0.9839, 0.8149], ["O", 0.1678, 0.3269, 0.6378], ["Nb", 0.8139, 0.6242, 0.7988], ["O", 0.4893, 0.8536, 0.6923], ["O", 0.0668, 0.4523, 0.7348], ["O", 0.5037, 0.4888, 0.9636], ["O", 0.803, 0.4758, 0.9127], ["La", 0.617, 0.2894, 0.8725], ["La", 0.717, 0.2406, 0.6724], ["O", 0.6331, 0.0071, 0.7511], ["O", 0.2712, 0.4672, 0.6925], ["Nb", 0.3448, 0.3483, 0.6649], ["O", 0.833, 0.3531, 0.8553], ["O", 0.1017, 0.4996, 0.7899], ["O", 0.8399, 0.8135, 0.8028], ["O", 0.166, 0.1778, 0.6847], ["O", 0.843, 0.6645, 0.6372], ["O", 0.0172, 0.0184, 0.963], ["O", 0.8579, 0.9811, 0.6885], ["O", 0.5976, 0.2238, 0.7826], ["Nb", 0.6436, 0.4989, 0.9349], ["Nb", 0.3315, 0.9216, 0.9442], ["O", 0.8557, 0.5468, 0.7669], ["O", 0.1433, 0.8228, 0.965], ["O", 0.9834, 0.7943, 0.8774], ["O", 0.4862, 0.4156, 0.6928], ["O", 0.9613, 0.2793, 0.6854], ["La", 0.6984, 0.7246, 0.675], ["O", 0.5996, 0.5286, 0.7851], ["O", 0.3396, 0.7004, 0.6367], ["O", 0.9997, 0.0084, 0.6352]]}, "structure_after_r2scan": {"lattice_angstrom": [[9.228, 5.328, 0.0], [-9.228, 5.328, 0.0], [0.0, 0.0, 45.611]], "sites_fractional": [["Si", 0.9997, 0.5013, 0.5996], ["Si", 0.1653, 0.832, 0.6012], ["Si", 1.0, 0.0011, 0.5994], ["Si", 0.1652, 0.3338, 0.6017], ["Si", 0.3337, 0.6728, 0.6016], ["Si", 0.3342, 0.1729, 0.6018], ["Si", 0.4975, 0.5021, 0.6015], ["Si", 0.667, 0.8353, 0.6013], ["Si", 0.5004, 0.0016, 0.6016], ["Si", 0.6666, 0.3372, 0.601], ["Si", 0.8329, 0.6652, 0.6], ["Si", 0.8353, 0.1657, 0.601], ["C", 0.167, 0.6684, 0.5866], ["C", 0.3328, 0.0027, 0.5889], ["C", 0.1674, 0.1687, 0.5871], ["C", 0.3315, 0.5027, 0.5883], ["C", 0.5012, 0.8365, 0.5873], ["C", 0.4997, 0.3366, 0.5873], ["C", 0.6658, 0.6667, 0.5879], ["C", 0.8332, 0.0003, 0.5866], ["C", 0.6676, 0.1679, 0.5884], ["C", 0.8328, 0.5005, 0.5862], ["C", 0.0001, 0.8337, 0.5873], ["C", 0.9999, 0.3336, 0.5875], ["Si", 0.167, 0.667, 0.5456], ["Si", 0.333, 0.0004, 0.5463], ["Si", 0.1671, 0.1673, 0.5457], ["Si", 0.3327, 0.5004, 0.5462], ["Si", 0.5002, 0.834, 0.5459], ["Si", 0.4998, 0.3341, 0.5459], ["Si", 0.6662, 0.6662, 0.546], ["Si", 0.8329, 0.0, 0.5455], ["Si", 0.6669, 0.1665, 0.5462], ["Si", 0.8329, 0.5, 0.5453], ["Si", 0.0001, 0.8331, 0.5456], ["Si", 0.0001, 0.3331, 0.5458], ["C", 0.1667, 0.5, 0.5319], ["C", 0.3333, 0.8333, 0.5319], ["C", 0.1667, 1.0, 0.5319], ["C", 0.3333, 0.3333, 0.5319], ["C", 0.5, 0.6667, 0.5319], ["C", 0.5, 0.1667, 0.5319], ["C", 0.6667, 0.5, 0.5319], ["C", 0.8333, 0.8333, 0.5319], ["C", 0.6667, 1.0, 0.5319], ["C", 0.8333, 0.3333, 0.5319], ["C", 0.0, 0.6667, 0.5319], ["C", 0.0, 0.1667, 0.5319], ["Si", 0.1667, 0.5, 0.4904], ["Si", 0.3333, 0.8333, 0.4904], ["Si", 0.1667, 1.0, 0.4904], ["Si", 0.3333, 0.3333, 0.4904], ["Si", 0.5, 0.6667, 0.4904], ["Si", 0.5, 0.1667, 0.4904], ["Si", 0.6667, 0.5, 0.4904], ["Si", 0.8333, 0.8333, 0.4904], ["Si", 0.6667, 1.0, 0.4904], ["Si", 0.8333, 0.3333, 0.4904], ["Si", 0.0, 0.6667, 0.4904], ["Si", 0.0, 0.1667, 0.4904], ["C", 0.1667, 0.6667, 0.4766], ["C", 0.3333, 0.0, 0.4766], ["C", 0.1667, 0.1667, 0.4766], ["C", 0.3333, 0.5, 0.4766], ["C", 0.5, 0.8333, 0.4766], ["C", 0.5, 0.3333, 0.4766], ["C", 0.6667, 0.6667, 0.4766], ["C", 0.8333, 0.0, 0.4766], ["C", 0.6667, 0.1667, 0.4766], ["C", 0.8333, 0.5, 0.4766], ["C", 0.0, 0.8333, 0.4766], ["C", 0.0, 0.3333, 0.4766], ["Si", 0.1667, 0.6667, 0.4352], ["Si", 0.3333, 0.0, 0.4352], ["Si", 0.1667, 0.1667, 0.4352], ["Si", 0.3333, 0.5, 0.4352], ["Si", 0.5, 0.8333, 0.4352], ["Si", 0.5, 0.3333, 0.4352], ["Si", 0.6667, 0.6667, 0.4352], ["Si", 0.8333, 0.0, 0.4352], ["Si", 0.6667, 0.1667, 0.4352], ["Si", 0.8333, 0.5, 0.4352], ["Si", 0.0, 0.8333, 0.4352], ["Si", 0.0, 0.3333, 0.4352], ["C", 1.0, 0.5, 0.4215], ["C", 0.1667, 0.8333, 0.4215], ["C", 0.0, 0.0, 0.4215], ["C", 0.1667, 0.3333, 0.4215], ["C", 0.3333, 0.6667, 0.4215], ["C", 0.3333, 0.1667, 0.4215], ["C", 0.5, 0.5, 0.4215], ["C", 0.6667, 0.8333, 0.4215], ["C", 0.5, 1.0, 0.4215], ["C", 0.6667, 0.3333, 0.4215], ["C", 0.8333, 0.6667, 0.4215], ["C", 0.8333, 0.1667, 0.4215], ["Si", 1.0, 0.5, 0.38], ["Si", 0.1667, 0.8333, 0.38], ["Si", 0.0, 0.0, 0.38], ["Si", 0.1667, 0.3333, 0.38], ["Si", 0.3333, 0.6667, 0.38], ["Si", 0.3333, 0.1667, 0.38], ["Si", 0.5, 0.5, 0.38], ["Si", 0.6667, 0.8333, 0.38], ["Si", 0.5, 1.0, 0.38], ["Si", 0.6667, 0.3333, 0.38], ["Si", 0.8333, 0.6667, 0.38], ["Si", 0.8333, 0.1667, 0.38], ["C", 0.1667, 0.6667, 0.3662], ["C", 0.3333, 0.0, 0.3662], ["C", 0.1667, 0.1667, 0.3662], ["C", 0.3333, 0.5, 0.3662], ["C", 0.5, 0.8333, 0.3662], ["C", 0.5, 0.3333, 0.3662], ["C", 0.6667, 0.6667, 0.3662], ["C", 0.8333, 0.0, 0.3662], ["C", 0.6667, 0.1667, 0.3662], ["C", 0.8333, 0.5, 0.3662], ["C", 0.0, 0.8333, 0.3662], ["C", 0.0, 0.3333, 0.3662], ["H", 0.1667, 0.6667, 0.3427], ["H", 0.3333, 0.0, 0.3427], ["H", 0.1667, 0.1667, 0.3427], ["H", 0.3333, 0.5, 0.3427], ["H", 0.5, 0.8333, 0.3427], ["H", 0.5, 0.3333, 0.3427], ["H", 0.6667, 0.6667, 0.3427], ["H", 0.8333, 0.0, 0.3427], ["H", 0.6667, 0.1667, 0.3427], ["H", 0.8333, 0.5, 0.3427], ["H", 0.0, 0.8333, 0.3427], ["H", 0.0, 0.3333, 0.3427], ["Si", 0.997, 0.4953, 0.0001], ["Si", 0.1569, 0.8246, 0.0015], ["Si", 0.0016, 0.0017, 0.999], ["Si", 0.1681, 0.3373, 0.999], ["Si", 0.3326, 0.6774, 0.9976], ["Si", 0.3371, 0.1559, 0.0009], ["Si", 0.498, 0.4968, 0.9999], ["Si", 0.6691, 0.83, 1.0], ["Si", 0.5045, 1.0, 0.0012], ["Si", 0.6675, 0.333, 0.999], ["Si", 0.8273, 0.6594, 0.0], ["Si", 0.8345, 0.167, 0.9992], ["C", 0.1622, 0.6618, 0.0138], ["C", 0.3314, 0.9896, 0.0147], ["C", 0.1711, 0.1675, 0.0126], ["C", 0.3346, 0.506, 0.0118], ["C", 0.5033, 0.8336, 0.0136], ["C", 0.4996, 0.3298, 0.0133], ["C", 0.6641, 0.662, 0.014], ["C", 0.8349, 0.0009, 0.013], ["C", 0.6685, 0.1681, 0.0133], ["C", 0.8324, 0.4974, 0.0139], ["C", 0.994, 0.8308, 0.0133], ["C", 0.9998, 0.3312, 0.0136], ["Si", 0.1659, 0.6653, 0.0551], ["Si", 0.3328, 0.9977, 0.0557], ["Si", 0.1675, 0.167, 0.0545], ["Si", 0.3338, 0.5019, 0.0542], ["Si", 0.5003, 0.8329, 0.055], ["Si", 0.5002, 0.3329, 0.0549], ["Si", 0.666, 0.6656, 0.0552], ["Si", 0.8338, 0.0006, 0.0547], ["Si", 0.6673, 0.1672, 0.055], ["Si", 0.833, 0.4994, 0.0551], ["Si", 0.9984, 0.8327, 0.055], ["Si", 0.9998, 0.3327, 0.055], ["C", 0.1667, 0.5, 0.0689], ["C", 0.3333, 0.8333, 0.0689], ["C", 0.1667, 1.0, 0.0689], ["C", 0.3333, 0.3333, 0.0689], ["C", 0.5, 0.6667, 0.0689], ["C", 0.5, 0.1667, 0.0689], ["C", 0.6667, 0.5, 0.0689], ["C", 0.8333, 0.8333, 0.0689], ["C", 0.6667, 1.0, 0.0689], ["C", 0.8333, 0.3333, 0.0689], ["C", 0.0, 0.6667, 0.0689], ["C", 0.0, 0.1667, 0.0689], ["Si", 0.1667, 0.5, 0.1104], ["Si", 0.3333, 0.8333, 0.1104], ["Si", 0.1667, 1.0, 0.1104], ["Si", 0.3333, 0.3333, 0.1104], ["Si", 0.5, 0.6667, 0.1104], ["Si", 0.5, 0.1667, 0.1104], ["Si", 0.6667, 0.5, 0.1104], ["Si", 0.8333, 0.8333, 0.1104], ["Si", 0.6667, 1.0, 0.1104], ["Si", 0.8333, 0.3333, 0.1104], ["Si", 0.0, 0.6667, 0.1104], ["Si", 0.0, 0.1667, 0.1104], ["C", 0.1667, 0.6667, 0.1242], ["C", 0.3333, 0.0, 0.1242], ["C", 0.1667, 0.1667, 0.1242], ["C", 0.3333, 0.5, 0.1242], ["C", 0.5, 0.8333, 0.1242], ["C", 0.5, 0.3333, 0.1242], ["C", 0.6667, 0.6667, 0.1242], ["C", 0.8333, 0.0, 0.1242], ["C", 0.6667, 0.1667, 0.1242], ["C", 0.8333, 0.5, 0.1242], ["C", 0.0, 0.8333, 0.1242], ["C", 0.0, 0.3333, 0.1242], ["Si", 0.1667, 0.6667, 0.1656], ["Si", 0.3333, 0.0, 0.1656], ["Si", 0.1667, 0.1667, 0.1656], ["Si", 0.3333, 0.5, 0.1656], ["Si", 0.5, 0.8333, 0.1656], ["Si", 0.5, 0.3333, 0.1656], ["Si", 0.6667, 0.6667, 0.1656], ["Si", 0.8333, 0.0, 0.1656], ["Si", 0.6667, 0.1667, 0.1656], ["Si", 0.8333, 0.5, 0.1656], ["Si", 0.0, 0.8333, 0.1656], ["Si", 0.0, 0.3333, 0.1656], ["C", 1.0, 0.5, 0.1793], ["C", 0.1667, 0.8333, 0.1793], ["C", 0.0, 0.0, 0.1793], ["C", 0.1667, 0.3333, 0.1793], ["C", 0.3333, 0.6667, 0.1793], ["C", 0.3333, 0.1667, 0.1793], ["C", 0.5, 0.5, 0.1793], ["C", 0.6667, 0.8333, 0.1793], ["C", 0.5, 1.0, 0.1793], ["C", 0.6667, 0.3333, 0.1793], ["C", 0.8333, 0.6667, 0.1793], ["C", 0.8333, 0.1667, 0.1793], ["Si", 1.0, 0.5, 0.2208], ["Si", 0.1667, 0.8333, 0.2208], ["Si", 0.0, 0.0, 0.2208], ["Si", 0.1667, 0.3333, 0.2208], ["Si", 0.3333, 0.6667, 0.2208], ["Si", 0.3333, 0.1667, 0.2208], ["Si", 0.5, 0.5, 0.2208], ["Si", 0.6667, 0.8333, 0.2208], ["Si", 0.5, 1.0, 0.2208], ["Si", 0.6667, 0.3333, 0.2208], ["Si", 0.8333, 0.6667, 0.2208], ["Si", 0.8333, 0.1667, 0.2208], ["C", 0.1667, 0.6667, 0.2346], ["C", 0.3333, 0.0, 0.2346], ["C", 0.1667, 0.1667, 0.2346], ["C", 0.3333, 0.5, 0.2346], ["C", 0.5, 0.8333, 0.2346], ["C", 0.5, 0.3333, 0.2346], ["C", 0.6667, 0.6667, 0.2346], ["C", 0.8333, 0.0, 0.2346], ["C", 0.6667, 0.1667, 0.2346], ["C", 0.8333, 0.5, 0.2346], ["C", 0.0, 0.8333, 0.2346], ["C", 0.0, 0.3333, 0.2346], ["H", 0.1667, 0.6667, 0.2581], ["H", 0.3333, 0.0, 0.2581], ["H", 0.1667, 0.1667, 0.2581], ["H", 0.3333, 0.5, 0.2581], ["H", 0.5, 0.8333, 0.2581], ["H", 0.5, 0.3333, 0.2581], ["H", 0.6667, 0.6667, 0.2581], ["H", 0.8333, 0.0, 0.2581], ["H", 0.6667, 0.1667, 0.2581], ["H", 0.8333, 0.5, 0.2581], ["H", 0.0, 0.8333, 0.2581], ["H", 0.0, 0.3333, 0.2581], ["Nb", 0.9834, 0.1264, 0.6649], ["O", 0.3894, 0.6509, 0.7587], ["O", 0.6663, 0.3429, 0.6364], ["O", 0.1592, 0.8178, 0.6377], ["O", 0.6791, 0.8252, 0.9648], ["O", 0.4123, 0.0044, 0.8617], ["O", 0.4843, 0.5002, 0.6382], ["Nb", 0.4772, 0.423, 0.8209], ["O", 0.4875, 0.3463, 0.911], ["O", 0.8461, 0.1606, 0.6376], ["O", 0.252, 0.65, 0.8731], ["O", 0.6904, 0.6404, 0.9104], ["Nb", 0.5206, 0.8084, 0.7349], ["O", 0.0761, 0.1155, 0.7787], ["La", 0.1861, 0.0162, 0.8646], ["O", 0.6343, 0.1866, 0.7213], ["La", 0.8182, 0.2445, 0.7639], ["O", 0.9478, 0.7635, 0.6888], ["O", 0.3641, 0.7824, 0.8192], ["O", 0.4061, 0.8692, 0.9118], ["La", 0.9885, 0.5507, 0.868], ["O", 0.8095, 0.6396, 0.964], ["O", 0.9837, 0.9989, 0.836], ["Nb", 0.8684, 0.3366, 0.9343], ["O", 0.7317, 0.1697, 0.9088], ["O", 0.8515, 0.9458, 0.8983], ["Nb", 0.0911, 0.2795, 0.8048], ["O", 0.2189, 0.9687, 0.9171], ["O", 0.67, 0.835, 0.6367], ["Nb", 0.4097, 0.8288, 0.8578], ["O", 0.5099, 0.0065, 0.9643], ["Nb", 0.9892, 0.653, 0.6625], ["O", 0.8906, 0.1763, 0.808], ["Nb", 0.4742, 0.0979, 0.7462], ["O", 0.1297, 0.3539, 0.8437], ["O", 0.3501, 0.1711, 0.7412], ["Nb", 0.0336, 0.9362, 0.7963], ["O", 0.1723, 0.6762, 0.6825], ["La", 0.2257, 0.2019, 0.938], ["O", 0.4823, 0.5613, 0.8464], ["Nb", 0.1013, 0.4752, 0.6964], ["O", 0.1596, 0.2064, 0.8887], ["O", 0.9909, 0.6125, 0.8171], ["O", 0.5947, 0.6864, 0.7221], ["La", 0.4291, 0.4525, 0.744], ["O", 0.9036, 0.4863, 0.6868], ["O", 0.3109, 0.9651, 0.6887], ["O", 0.3466, 0.1231, 0.9658], ["O", 0.3304, 0.7258, 0.9633], ["O", 0.9806, 0.4769, 0.9639], ["La", 0.1208, 0.9699, 0.7158], ["O", 0.6967, 0.4858, 0.8366], ["O", 0.5965, 0.8653, 0.8668], ["Nb", 0.3586, 0.8512, 0.6657], ["O", 0.1698, 0.3436, 0.9636], ["O", 0.3741, 0.8898, 0.7464], ["O", 0.3164, 0.3674, 0.7959], ["O", 0.6765, 0.3419, 0.9624], ["La", 0.6506, 0.9335, 0.9267], ["La", 0.9115, 0.1602, 0.8693], ["La", 0.945, 0.8192, 0.9293], ["O", 0.3414, 0.2014, 0.6378], ["O", 0.016, 0.3788, 0.9069], ["O", 0.9952, 0.5082, 0.6351], ["O", 0.4088, 0.2616, 0.8446], ["O", 0.8311, 0.1761, 0.9626], ["O", 0.4937, 0.0006, 0.6385], ["La", 0.2915, 0.4532, 0.8824], ["O", 0.0583, 0.8469, 0.7614], ["La", 0.1965, 0.6904, 0.7798], ["La", 0.7639, 0.7661, 0.8598], ["O", 0.1866, 0.9416, 0.8145], ["O", 0.1618, 0.3228, 0.6381], ["Nb", 0.8083, 0.5629, 0.8007], ["O", 0.4886, 0.8423, 0.693], ["O", 0.0906, 0.5052, 0.7338], ["O", 0.504, 0.4824, 0.9635], ["O", 0.7972, 0.4523, 0.9126], ["La", 0.6051, 0.2529, 0.8742], ["La", 0.7194, 0.242, 0.6716], ["O", 0.6681, 0.9651, 0.7516], ["O", 0.2708, 0.4604, 0.6921], ["Nb", 0.3435, 0.3435, 0.6646], ["O", 0.8216, 0.3169, 0.856], ["O", 0.0889, 0.4195, 0.7835], ["O", 0.8396, 0.7569, 0.8032], ["O", 0.165, 0.1746, 0.6845], ["O", 0.842, 0.6622, 0.6365], ["O", 0.0125, 0.008, 0.9631], ["O", 0.8734, 0.9791, 0.6896], ["O", 0.5781, 0.1677, 0.7796], ["Nb", 0.6385, 0.4812, 0.9352], ["Nb", 0.3255, 0.906, 0.9439], ["O", 0.8325, 0.4677, 0.7698], ["O", 0.1399, 0.8145, 0.9651], ["O", 0.9739, 0.7639, 0.8769], ["O", 0.4771, 0.3875, 0.6933], ["O", 0.9595, 0.2718, 0.69], ["La", 0.7003, 0.7234, 0.6737], ["O", 0.5941, 0.4892, 0.7848], ["O", 0.3391, 0.6994, 0.637], ["O", 0.9979, 0.0078, 0.6354]]}, "definitions": "The barrier for holes is the channel's valence edge less the insulator's, and that for electrons is the insulator's conduction edge less the channel's. By our own rule, the glass's valence edge passes over one filled level for every 20 anions, which in oxides usually puts it 0.2 to 0.7 eV under the highest, and with nitrogen can put it further. Its conduction edge passes over up to as many empty levels that are spread over fewer than ten atoms.", "run_times": ["r²SCAN and HSE06 on the channel's crystal (8 atoms): 8 s on 16 vCPUs (Intel Xeon).", "melt, quench and vibrations of the glass with PET-MAD, 6 runs (96 atoms): 1,830 to 2,358 s each on 4 vCPUs (AMD EPYC).", "r²SCAN relaxation of the glass in the DFT code, 6 runs (96 atoms): 200 to 916 s each on 16 vCPUs (AMD EPYC).", "levels of the glass in the DFT code, once with HSE06 and twice with dielectric-dependent PBE0, 6 runs (96 atoms): 263 to 400 s each on 16 vCPUs (AMD EPYC, Intel Xeon).", "melt and quench of the insulator on the channel with PET-MAD, 10 runs (270 atoms): 565 to 1,582 s each on 16 vCPUs (AMD EPYC, Intel Xeon).", "r²SCAN relaxation of the stack in the DFT code, 10 runs (366 atoms): 284 to 599 s each on 16 vCPUs (AMD EPYC, Intel Xeon)."]}